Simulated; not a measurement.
{"formula": "CrFe5Al6", "space_group": "Cmmm", "property": "magnetocrystalline anisotropy and orbital moments", "method": {"name": "r²SCAN with spin–orbit coupling, in the projected form, by second variation, summed by tetrahedra", "program": "dft", "known_error": "On 20 ferromagnetic metals in our tests, given their measured structures and orders, it had the measured easy direction for 16 and the anisotropy constant within a factor of two for 10, but another order can reverse its sign. r²SCAN has no unique form for spins that can tilt. On 60 random magnets with small cells, in the DFT code but with smearing, older PAW data and coarser k-meshes, the spin–orbit part in its multicollinear form, which we trust less, differed from the projected form's by a median of 21%, and had the other sign for 6. In the projected form, second variation came within 10% of self-consistent runs for 56 of the 58 of those that had both."}, "notes": ["These values belong to the calculated collinear order, which may well not be the real one, and another order would have others.", "The anisotropy is for 0 K, and includes the dipolar energy. We haven't tested the orbital moments against measurements.", "The remaining notes are on the crystal's structure and ground state.", "r²SCAN puts the magnetic metals Cr, Fe and Co too low in energy beside many of their compounds, so one that has been made can seem unstable, most of all where that element is among its competing phases.", "r²SCAN can give a metal moments that are too large, or that the real one lacks, and can choose the wrong order."], "caution": "The crystal's structure or ground state is in some doubt; see the notes after the results.", "structure": {"cell": {"a": 3.779, "b": 11.369, "c": 7.274}, "sites": [["Cr", "2a", 0, 0, 0], ["Fe", "2d", 0, 0, 0.5], ["Fe", "4i", 0, 0.3295, 0], ["Fe", "4j", 0, 0.3308, 0.5], ["Al", "4l", 0, 0.5, 0.249], ["Al", "8n", 0, 0.1669, 0.2496]], "relaxed_in": "r²SCAN", "starting_structure": "a calculated one from the Alexandria database"}, "values": {"anisotropy_constant_MJ_per_m3": 0.02, "anisotropy_energy_meV_per_magnetic_atom": 0.0033, "easy_axis": "a", "hard_axis": "c", "direction_is_clear_of_the_k_point_error": false, "orbital_moments_μB": {"spins along a": {"Cr": -0.004, "Fe1": 0.05, "Fe2": 0.05, "Fe3": 0.06}, "spins along b": {"Cr": -0.004, "Fe1": 0.05, "Fe2": 0.05, "Fe3": 0.056}}}, "ground_state": {"method": "r²SCAN", "program": "dft", "energy_above_hull_meV_per_atom": 35, "magnetic_order": "ferrimagnetic"}, "notes_on_the_results": {"notes": ["In the calculated order, spins are parallel out to 2.71 Å, and opposed in all of the Cr–Fe1 pairs at 3.64 Å and in all of the Fe2–Fe3 pairs at 3.64 Å. An element's sites are numbered as they come in the structure. The real crystal's pattern can be another.", "Spin–orbit coupling is added to the collinear state by second variation. In r²SCAN the spin moments within atomic spheres are Cr −2.45, Fe1 2.58, Fe2 −2.43, Fe3 2.53 μB. The magnetic atoms are taken to be those of Cr, Fe1, Fe2 and Fe3.", "The easiest direction comes out as a. Spins along b cost 0.0033 meV per magnetic atom more, and along c, the hardest, 0.0182. The barrier between the first two is K = 0.0203 MJ/m³, to within about 0.0190 from the k-points and how they are summed. K is too near its error, so which direction is easier isn't settled.", "In meV per magnetic atom, the energy along b less that along a is made of +0.0045 from spin–orbit coupling in second variation with smearing, −0.0011 from removing the smearing and −0.0001 from the dipolar fields between the atoms (without a sample's shape). Half the change in each element's spin–orbit energy is Cr +0.0052, Fe +0.0000, Al −0.0003. That splits what two elements cause together equally between them, and would add up to the first part if second order were exact.", "Orbital moments are means over a site's atoms, projected on orthogonalised (Löwdin) atomic orbitals, in second variation, and positive where parallel to the atom's spin.", "The dipolar part is summed over the spin density of the run without spin–orbit coupling. It leaves out each atom's field on itself, taking an atom to be all the points that lie nearest to it. With touching spheres as the atoms, it would be +0.0000 meV per magnetic atom, in place of −0.0001.", "In its projected form, r²SCAN sees the spin density only along the direction that is being tested, so a tilt of the spins away from that direction has no exchange field.", "The finest k-mesh has 2,400 points. The directions' energies are summed on it by tetrahedra, which have no smearing but converge more slowly with the k-mesh. The density, the spin and orbital moments and the elements' shares have a Gaussian smearing of 0.1 eV. The PAW data and the cutoff, of 561 eV, are the defaults of the DFT code.", "The remaining notes are on the crystal's structure and ground state.", "The crystal's relaxation moved far from the starting structure.", "Against the structure on which the magnetic orders were first compared, the lowest one's relaxation strains the crystal by up to 7.0% and shifts atoms by up to 0.07 Å."]}, "run_times": {"this_property": ["r²SCAN single point (12 atoms, 300 k-points, spin-polarised): 28 s on 4 vCPUs (Intel Xeon).", "NumPy and SciPy, dipolar sum over the spin density: 6 s on 4 vCPUs (Intel Xeon).", "r²SCAN single point with force-theorem magnetic anisotropy, continued from the converged state (12 atoms, 300 k-points, 2,400-point k-mesh for the non-self-consistent bands, spin-polarised): 6.0 min on 4 vCPUs (Intel Xeon).", "Together these used 26 vCPU-minutes."]}}